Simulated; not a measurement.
{"formula": "SrLaSbTe", "space_group": "R3m", "property": "doping limits", "method": {"name": "r²SCAN+rVV10 supercells of the charged native defects, at one k-point, relaxed in VASP, given their energies by single points in our DFT code, corrected for their size, and set against HSE06's band edges", "program": "VASP 6.6.1 for the supercells' structures, with our DFT code for their energies, our DFT code for the band edges and the permittivity, and pydefect 0.10.1 for the correction", "known_error": "Where two crystals' limits differed by 0.75 eV or more, the one with the lower value had reached the higher measured carrier density in 26 of 26 p-type pairs, mostly against three oxides, and 36 of 47 n-type ones, and in wide gaps the limits can be too hopeful by 0.7 eV or more. Those tests had VASP's energies for the supercells, and not our DFT code's. The cells weren't relaxed again in our DFT code, which would usually change the energies only slightly."}, "notes": ["The limits are from vacancies of Sr, La, Sb and Te; interstitial Sr, La, Sb and Te; the antisites Te on Sb, Te on Sr, Te on La, Sb on Sr, Sb on La, Sr on Te, Sr on Sb, La on Te, La on Sb, La on Sr, Sb on Te and Sr on La. Net charges are in brackets, with any spin. With its electrons paired, each is taken at its usual charges, or, if it has none, at growing charges of both signs, up to one that is too great for it, and beyond 4 only as far as its ions' full charges lead. Unpaired electrons are tried where one of those states has a level for them. A listed state needn't be the defect's stable one anywhere in the gap, and at a high charge may include carriers that the host traps beside it. The supercell has 48 atoms, and its images lie 12.4 Å apart. There, at one mean-value k-point, away from Γ, VASP relaxed 158 defect structures with PBEsol, and then, with r²SCAN+rVV10, each defect's best at each charge that it held. A relaxation stops, often at its first step in the second functional, once it is predicted to gain under 4 meV more in the first or 8 meV in the second, and that gain is counted. One that runs out of steps may have up to 50 meV left. The size correction (after Kumagai and Oba) uses a static permittivity of 14.7 to 19.0 by axis.", "A limit is the Fermi level at which the first of these native defects costs nothing, and says nothing of whether a dopant dissolves or is shallow.", "The remaining notes are on the crystal's structure and ground state.", "Without spin–orbit coupling, a narrow gap in r²SCAN+rVV10 of a compound of Sb, Te, Hg or Tl can be too wide as well as too narrow.", "With spin–orbit coupling a gap in r²SCAN+rVV10 is usually too narrow, so it needn't be nearer the real one than the gap without."], "caution": "Some of these results are doubtful; see the notes after them.", "structure": {"cell": {"a": 4.674, "c": 22.954}, "sites": [["Sr", "3a", 0, 0, 0], ["La", "3a", 0, 0, 0.4928], ["Sb", "3a", 0, 0, 0.7514], ["Te", "3a", 0, 0, 0.2448]], "relaxed_in": "r²SCAN+rVV10", "starting_structure": "a calculated one from the Alexandria database"}, "values": {"host_band_gap_eV": 0.91, "p_type_limit_above_valence_band_eV": 0.23, "n_type_limit_below_conduction_band_eV": -0.26, "growth_for_these_limits": "the best for each doping"}, "ground_state": {"method": "r²SCAN+rVV10", "program": "our DFT code", "energy_above_hull_meV_per_atom": 66, "magnetic_order": "none"}, "notes_on_the_results": {"notes": ["Aligned by the mean electrostatic potential, HSE06's valence-band top lies 0.13 eV below r²SCAN+rVV10's, and its conduction-band bottom 0.06 eV above r²SCAN+rVV10's, whose gap is 0.73 eV with the supercell's settings. These values leave out spin–orbit coupling, which narrows the ground state's gap by 0.20 eV. The chemical potentials are bounded by the crystal's competing phases, calculated in our DFT code with r²SCAN+rVV10 at 0 K. Any lower form of its own formula is ignored. These energies put the crystal 66 meV per atom above its competing phases of other formulas, so it is taken as level with them, which narrows the chemical potentials' range or fixes them. No growth is in equilibrium with so unstable a crystal. Its own atoms' chemical potentials are on average 0.07 eV higher than those that are used, and one element's may be many times that, which could shift a limit either way.", "The formation energies and limits are from single points in our DFT code with r²SCAN+rVV10, at the same k-point, on the structures that VASP relaxed in that functional. The elements' energies are our DFT code's too, as the chemical potentials are. The structures, the spins and the orbitals that decide which states count are VASP's. So are r²SCAN's own gap and band edges above.", "p-type limit: 0.23 eV, counted from the valence-band top into the gap. With the Fermi level there, La on Sr (+) costs nothing. By HSE06's edges that is too near the edge to tell whether p-type doping is hindered. This is with chemical potentials, counted from the elements at 0 K, of −2.12 eV for Sr, −2.83 eV for La, −0.20 eV for Sb and −1.96 eV for Te, in equilibrium with solid LaSb from the Materials Project, solid SrTe from the Materials Project, solid SrSb (structure by analogy) and solid Sr₂Sb₃ from the Materials Project. The limit depends on how stable solid SrSb really is, for which only a predicted structure was used.", "In that growth, with the Fermi level at the valence-band top, the formation energies, in the order in which the donors would pin it, are −0.23 eV for La on Sr (+), −0.20 eV for Te on Sb (+), 1.64 eV for the Sb vacancy (3+), 1.67 eV for interstitial Sb (3+), 1.14 eV for the Te vacancy (2+), 1.71 eV for interstitial Sb (2+, spin 1/2), 0.87 eV for Sb on Sr (+), 1.73 eV for the Sb vacancy (2+, spin 1/2), 3.65 eV for Sr on Te (4+), 4.82 eV for La on Te (5+), 4.85 eV for Sr on Sb (5+), 6.46 eV for La on Sb (6+), 4.41 eV for Sr on Sb (4+, spin 1/2), 3.36 eV for interstitial La (3+), 4.59 eV for La on Te (4+, spin 1/2), 5.84 eV for La on Sb (5+, spin 1/2), 3.56 eV for Sr on Te (3+, spin 1/2), 2.75 eV for interstitial Sr (2+), 5.66 eV for La on Sb (4+, spin 1), 4.59 eV for Sr on Sb (3+), 3.12 eV for Te on Sr (2+), 4.69 eV for La on Te (3+, spin 1), 5.71 eV for La on Sb (3+, spin 3/2), 1.99 eV for interstitial Sb (+), 4.02 eV for interstitial La (2+, spin 1/2), 4.24 eV for Sr on Te (2+), 4.99 eV for La on Te (2+, spin 3/2), 2.60 eV for the Sb vacancy (+), 2.82 eV for Te on La (+), 6.27 eV for La on Sb (2+, spin 1), 3.42 eV for Te on Sr (+, spin 1/2), 5.73 eV for La on Te (+, spin 1) and 7.08 eV for La on Sb (+, spin 1/2). Where a defect costs more at a greater charge, by these energies it never takes that charge with the Fermi level in the gap. La on Sr (+) has 3 Sb at 3.23 Å and 3 Te at 3.36 Å, where Sr had 3 Sb at 3.33 Å and 3 Te at 3.38 Å.", "n-type limit: −0.26 eV, counted from the conduction-band bottom into the gap, and so inside the band. Only with the Fermi level there would Sb on Te (−) cost nothing. By HSE06's edges that is too near the edge to tell whether n-type doping is hindered. This is with chemical potentials, counted from the elements at 0 K, of −0.48 eV for Sr, −0.51 eV for La, −2.53 eV for Sb and −3.60 eV for Te, in equilibrium with solid LaSb from the Materials Project, solid SrTe from the Materials Project, solid Sr₃LaSb₃ (structure by analogy) and solid La₆Sb₅Te from Alexandria. The limit depends on how stable solid La₆Sb₅Te really is, for which only a predicted structure was used.", "In that growth, with the Fermi level at the conduction-band bottom, the formation energies, in the order in which the acceptors would pin it, are 0.26 eV for Sb on Te (−), 0.33 eV for Sr on La (−), 4.58 eV for the La vacancy (3−), 3.58 eV for the Sr vacancy (2−), 5.56 eV for La on Te (3−, spin 1), 7.15 eV for interstitial Sb (3−), 4.87 eV for La on Te (2−, spin 1/2), 4.94 eV for the La vacancy (2−, spin 1/2), 8.14 eV for Te on La (3−), 6.05 eV for interstitial Te (2−), 3.18 eV for La on Te (−), 6.46 eV for interstitial Sb (2−, spin 1/2), 7.02 eV for Te on Sr (2−), 7.84 eV for Te on La (2−, spin 1/2), 5.42 eV for interstitial Sb (−), 5.81 eV for interstitial Te (−, spin 1/2), 6.08 eV for Sb on Sr (−), 7.05 eV for Te on Sr (−, spin 1/2) and 7.34 eV for Te on La (−). Where a defect costs more at a greater charge, by these energies it never takes that charge with the Fermi level in the gap. Sb on Te (−) has 3 La at 3.24 Å and 3 Sr at 3.34 Å, where Te had 3 La at 3.34 Å and 3 Sr at 3.38 Å.", "Te on Sr (4+), Te on Sr (3+), Te on La (3+), Te on La (2+), Sb on Sr (3+), Sb on Sr (2+), Sb on La (2+) and Sb on La (+) are left out, since each doesn't hold that charge here, and takes electrons from the valence band or from distant atoms. Sr on Sb (+), the Te vacancy (2−), the Te vacancy (−), the Sb vacancy (3−), the Sb vacancy (−), the Sb vacancy (2−), Te on Sr (4−), Te on Sr (3−), Te on La (5−), Te on La (4−), Sb on Sr (3−), Sb on Sr (2−), Sb on La (2−), Sb on La (−), Sr on Te (2−), Sr on Te (−), Sr on Sb (−), La on Sb (2−), La on Sb (4−), La on Sb (−) and La on Sb (3−) are left out, since each doesn't hold that charge here, and gives electrons to the conduction band or to distant atoms. Whether a defect holds a charge was tested only in PBEsol or r²SCAN, so a state that is left out might be held with the Fermi level between r²SCAN's band edge and HSE06's. The n-type limit lies beyond r²SCAN's own band edge, so such a state could pin the Fermi level sooner. A hole or an electron in a wide orbital that is made of a band's own states is taken to move with that band's edge from r²SCAN to HSE06. The formation energies above include that change, which is 0.06 eV for interstitial La (2+, spin 1/2), 0.11 eV for Sr on Te (2+), 0.13 eV for the La vacancy (2−, spin 1/2), 0.11 eV for interstitial Sb (3−), 0.06 eV for interstitial Sb (2−, spin 1/2), 0.06 eV for Te on La (2−, spin 1/2) and 0.11 eV for Sb on Sr (−)."]}, "run_times": {"this_property": ["Our DFT code, r²SCAN single point, 2 runs (4 atoms): 5 s (64 k-points) and 9 s (256 k-points) on 4 vCPUs (AMD EPYC).", "Our DFT code, r²SCAN single point with band energies, 3 runs (4 atoms): from 6 s (108 k-points, bands at 4 k-points) to 13 s (196 k-points, bands at 98 k-points) on 4 vCPUs (AMD EPYC), summing to 27 s.", "Our DFT code, HSE06 single point (4 atoms, 108 k-points): 15 s on 16 vCPUs (AMD EPYC).", "Our DFT code, r²SCAN DFPT Γ-point phonons, permittivity and Born charges with their ground state (4 atoms, 196 k-points, further k-points of its own for the field's response): 38 s on 16 vCPUs (AMD EPYC).", "pydefect, finite-size charge corrections, 220 runs: 1 to 4 s each on 4 vCPUs, summing to 8.2 min.", "Our DFT code, r²SCAN+rVV10 single point, 53 runs (1 k-point): from 22 s (47 atoms, charged cell) to 7.8 min (48 atoms, spin-polarised, charged cell) on 4 vCPUs (Intel Xeon), summing to 57 min.", "Our DFT code, r²SCAN+rVV10 single point with band energies (4 atoms, 108 k-points, bands at 4 k-points): 4 s on 4 vCPUs (Intel Xeon).", "Its runs, timed or not, include those on the perfect crystal, and any on an element, but not those behind its hull of competing phases."]}}